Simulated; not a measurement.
{"subject": "Diffusion of Br along the (11-22)[1-100] symmetric tilt boundary of Ru (hcp)", "series": ["Solutes and the host's own atoms diffusing along the (11-22)[1-100] symmetric tilt boundary of Ru (hcp), in which the moving element changes", "Diffusion of Br along grain boundaries of Ru (hcp), in which the boundary changes", "Diffusion of Br along the (11-22)[1-100] symmetric tilt boundary of metals, in which the host changes"], "method": "Plane-wave PAW r²SCAN, at a cutoff of 450 eV, with no spin–orbit coupling, zero-point energy, tunnelling or entropy. The periodic cell has 176 sites and one defect, 10.1 Å from its images. Its size is fixed, as are the atoms at its second boundary, 12.7 Å away. The perfect crystal's cell has 96 sites, and meshes that are about as dense. A learned potential proposed the defect's forms and the hops between them, some of several atoms at once, within about 4.5 Å of the boundary. An optimiser of ours then relaxed on r²SCAN's forces the forms that might be lowest, and the forms and saddles of the lowest routes, aiming at 0.03 eV/Å, on 4 k-points and with a Gaussian smearing of 0.25 eV. Those runs had no spin. It passed by those of the host's hops that the potential, corrected by the case's DFT results, put about 0.3 eV or more under their route's top. Hops in which atoms pass from site to site in a ring round the cell were left out. Each relaxed hop was traced from end to end, in steps that move no atom by more than about 1 Å, so a short one may have no points but its ends and its top. No frequencies were calculated. Each energy is a single point on 25 k-points, with a search for lower electronic states, extrapolated from a smearing of 0.15 eV. There the program solves a few k-points and interpolates to the rest, and the search's trials take a coarser mesh. The other methods are such single points on r²SCAN's deciding structures, on 25 k-points, scaled to their own volume of Ru: PBEsol (360 eV, lengths × 0.9954) and RPBE (360 eV, lengths × 1.0116). Lengths, charges and moments are r²SCAN's. A route is a chain of hops that carries Br on without end, at least partly along the named direction, and its migration barrier is its highest point over that defect's lowest form. A guest and its vacancy or extra atom travel together, within about half the cell's width, so routes on which they part are left out. Each activation energy counts from the lowest state in its own cell, so where the boundary binds the mover it can have a higher one than the crystal and still carry more. An activation energy adds the cost of forming that defect from the lowest state of Br in the same cell, with the host's atoms taken from or given to the perfect crystal.", "known_errors": "In random cases without a gap, a second search, twice as hard and on another potential, changed the easiest direction's value by 0.03 eV on average (2% of the mean value), and by over 0.1 eV in 4 of 32, and the other direction's by 0.02 eV on average (1% of the mean value), and by over 0.1 eV in 3 of 32. In tests, mostly of metals' grain boundaries, a new search in a cell of about twice the area changed the easiest direction's value by 0.15 eV on average (8% of the mean value), and by over 0.1 eV in 7 of 12, and the other direction's by 0.13 eV on average (6% of the mean value), and by over 0.1 eV in 3 of 11. One ordered boundary or interface at 0 K isn't a real one, which is more disordered and has many routes.", "lab_check": "This sort missed its lab check, of activation energies in metals. Differences between guests in one metal were off by 0.41 eV, or 148% of their measured size. Differences between metals' self-diffusion were off by 0.50 eV, or 54% of their measured size. Most guests' measurements are of the triple product, which includes segregation, and were compared with the route's top over the guest in the perfect crystal. The median of three of our higher-energy boundaries stood for a polycrystal. Each was taken in its easiest direction, though a real polycrystal needs the harder ones too.", "clean_boundary": {"method": "r²SCAN", "crystal": "hcp", "disorientation_deg": 64.8, "energy_J_m2": 0.768, "excess_volume_A": 0.13, "work_of_separation_J_m2": 6.07, "roomiest_hole_radius_A": 2.03, "roomiest_hole_radius_in_the_bulk_A": 1.89, "repeat_in_coincidence_cells": 1, "found_by": "A search of 2,347 trials on interatomic potentials, ranked by the learned PET-MAD, varied the grains' slide, the boundary's number of atoms and its repeat, at the crystal's composition. r²SCAN relaxed the lowest candidates, and this is the lowest of those that ended soundly, or the simplest that ties with it."}, "in_the_perfect_crystal": [{"defect": "Br on a site", "searched": {"PET-MAD": {"starts": 5, "forms": 1}, "r²SCAN": {"forms": 1}}, "forms": [{"form": "A", "Br": {"neighbours_A": {"Ru": [2.56, 2.57, 2.58, 2.76, 2.77, 2.78, 2.79, 2.79, 2.8, 2.84, 2.85, 2.86]}, "next_atom_beyond_those_A": 3.67, "Voronoi_volume_A3": 14.5, "from_the_nearest_Ru_site_A": 0.18, "Bader_charge_e": -0.29}, "over_the_lowest_form_eV": {"r²SCAN": 0.0}}], "lowest_form_over_the_lowest_state_of_Br_here_eV": {"r²SCAN": 0.0, "PBEsol": 0.0, "RPBE": 0.0}}, {"defect": "Br in place of Ru, with one Ru vacancy", "searched": {"PET-MAD": {"starts": 40, "forms": 9, "paths": 40}, "r²SCAN": {"forms": 3, "paths": 2}}, "forms": [{"form": "A", "Br": {"neighbours_A": {"Ru": [2.44, 2.44, 2.47, 2.48]}, "next_atom_beyond_those_A": 2.9, "Voronoi_volume_A3": 17.3, "from_the_nearest_Ru_site_A": 0.87, "Bader_charge_e": -0.3}, "emptiest_Ru_site_before_it_was_emptied": {"neighbours_A": {"Ru": [2.64, 2.64, 2.64, 2.64, 2.64, 2.64, 2.7, 2.7, 2.7, 2.7, 2.7, 2.7]}, "next_atom_beyond_those_A": 3.78, "Voronoi_volume_A3": 13.5}, "nearest_atom_to_that_site_now_A": 1.77, "Br_to_that_A": 1.77, "over_the_lowest_form_eV": {"r²SCAN": 0.0}}, {"form": "B", "Br": {"neighbours_A": {"Ru": [2.42, 2.43, 2.43, 2.56, 2.81, 2.81]}, "next_atom_beyond_those_A": 3.17, "Voronoi_volume_A3": 17.1, "from_the_nearest_Ru_site_A": 0.92, "Bader_charge_e": -0.31}, "emptiest_Ru_site_before_it_was_emptied": {"neighbours_A": {"Ru": [2.64, 2.64, 2.64, 2.64, 2.64, 2.64, 2.7, 2.7, 2.7, 2.7, 2.7, 2.7]}, "next_atom_beyond_those_A": 3.78, "Voronoi_volume_A3": 13.5}, "nearest_atom_to_that_site_now_A": 1.79, "Br_to_that_A": 1.79, "over_the_lowest_form_eV": {"r²SCAN": 0.16}}], "lowest_form_over_the_lowest_state_of_Br_here_eV": {"r²SCAN": 1.39, "PBEsol": 1.78, "RPBE": 1.4}, "main_hops": [{"hop": 1, "between_forms": ["B", "B"], "atoms_that_move_A": [["Ru", 2.89], ["Br", 1.03]], "Br_at_the_top": {"neighbours_A": {"Ru": [2.59, 2.65, 2.65, 2.65, 2.65, 2.69, 2.7, 2.78, 2.79, 2.88, 2.88]}, "next_atom_beyond_those_A": 3.67, "Voronoi_volume_A3": 14.9, "Bader_charge_e": -0.34}, "top_over_its_two_ends_eV": {"r²SCAN": [2.58, 2.58]}, "top_over_the_lowest_form_eV": {"r²SCAN": 2.74}}], "lowest_route_in_any_direction": {"hops_in_a_repeat": 5, "repeat_A": 2.7, "highest_hop": 1, "migration_barrier_eV": {"r²SCAN": 2.74, "PBEsol": 2.72, "RPBE": 2.51}}}, {"defect": "Br as an interstitial, or on a site beside an interstitial Ru atom", "not_calculated": "The learned potential put this defect's forms, and any routes that it found, over 1 eV above another's."}], "at_the_boundary": [{"defect": "Br on a site", "searched": {"PET-MAD": {"starts": 20, "forms": 4}, "r²SCAN": {"forms": 2}}, "forms": [{"form": "A", "Br": {"height_A": 1.13, "neighbours_A": {"Ru": [2.45, 2.51, 2.62, 2.66, 2.72, 2.79, 2.8, 2.83, 2.89, 2.93, 3.01]}, "next_atom_beyond_those_A": 3.41, "Voronoi_volume_A3": 15.0, "from_the_nearest_Ru_site_A": 0.28, "Bader_charge_e": -0.3}, "over_the_lowest_form_eV": {"r²SCAN": 0.0}}], "lowest_form_over_the_lowest_state_of_Br_here_eV": {"r²SCAN": 0.0, "PBEsol": 0.0, "RPBE": 0.0}}, {"defect": "Br in place of Ru, with one Ru vacancy", "searched": {"PET-MAD": {"starts": 164, "forms": 128, "paths": 534}, "r²SCAN": {"forms": 11, "paths": 11, "further_tops_looked_at": 12}}, "forms": [{"form": "A", "Br": {"height_A": 0.01, "neighbours_A": {"Ru": [2.49, 2.5, 2.56, 2.75, 2.76]}, "next_atom_beyond_those_A": 3.12, "Voronoi_volume_A3": 18.4, "from_the_nearest_Ru_site_A": 1.26, "Bader_charge_e": -0.32}, "emptiest_Ru_site_before_it_was_emptied": {"height_A": 1.25, "neighbours_A": {"Ru": [2.5, 2.61, 2.63, 2.65, 2.65, 2.67, 2.67, 2.67, 2.68, 2.75, 2.76]}, "next_atom_beyond_those_A": 3.64, "Voronoi_volume_A3": 13.8}, "nearest_atom_to_that_site_now_A": 1.28, "Br_to_that_A": 1.28, "over_the_lowest_form_eV": {"r²SCAN": 0.0}}, {"form": "B", "Br": {"height_A": 0.0, "neighbours_A": {"Ru": [2.47, 2.47, 2.57, 2.58]}, "next_atom_beyond_those_A": 2.9, "Voronoi_volume_A3": 18.2, "from_the_nearest_Ru_site_A": 0.92, "Bader_charge_e": -0.33}, "emptiest_Ru_site_before_it_was_emptied": {"height_A": 0.0, "neighbours_A": {"Ru": [2.65, 2.65, 2.67, 2.67, 2.69, 2.69, 2.73, 2.73, 2.75, 2.75, 2.76, 2.76]}, "next_atom_beyond_those_A": 3.81, "Voronoi_volume_A3": 14.2}, "nearest_atom_to_that_site_now_A": 1.73, "Br_to_that_A": 1.73, "over_the_lowest_form_eV": {"r²SCAN": 0.58}}, {"form": "C", "Br": {"height_A": 0.02, "neighbours_A": {"Ru": [2.51, 2.58, 2.59, 2.68, 2.71, 2.81, 2.82, 2.9, 2.93, 2.96, 2.96, 3.09]}, "next_atom_beyond_those_A": 3.49, "Voronoi_volume_A3": 15.3, "from_the_nearest_Ru_site_A": 0.36, "Bader_charge_e": -0.29}, "emptiest_Ru_site_before_it_was_emptied": {"height_A": 1.25, "neighbours_A": {"Ru": [2.5, 2.61, 2.63, 2.65, 2.65, 2.67, 2.67, 2.67, 2.68, 2.75, 2.76]}, "next_atom_beyond_those_A": 3.64, "Voronoi_volume_A3": 13.8}, "nearest_atom_to_that_site_now_A": 2.39, "Br_to_that_A": 5.41, "over_the_lowest_form_eV": {"r²SCAN": 1.44}}, {"form": "D", "Br": {"height_A": 1.1, "neighbours_A": {"Ru": [2.4, 2.5, 2.51, 2.58, 2.65, 2.77, 2.82, 2.99, 3.0, 3.04, 3.13]}, "next_atom_beyond_those_A": 3.49, "Voronoi_volume_A3": 14.9, "from_the_nearest_Ru_site_A": 0.41, "Bader_charge_e": -0.31}, "emptiest_Ru_site_before_it_was_emptied": {"height_A": 1.25, "neighbours_A": {"Ru": [2.5, 2.61, 2.63, 2.65, 2.65, 2.67, 2.67, 2.67, 2.68, 2.75, 2.76]}, "next_atom_beyond_those_A": 3.64, "Voronoi_volume_A3": 13.8}, "nearest_atom_to_that_site_now_A": 2.37, "Br_to_that_A": 3.36, "over_the_lowest_form_eV": {"r²SCAN": 1.47}}], "lowest_form_over_the_lowest_state_of_Br_here_eV": {"r²SCAN": 0.88, "PBEsol": 1.22, "RPBE": 0.89}, "main_hops": [{"hop": 1, "between_forms": ["A", "one that isn't listed"], "atoms_that_move_A": [["Ru", 2.69], ["Br", 1.19]], "Br_at_the_top": {"height_A": 0.88, "neighbours_A": {"Ru": [2.42, 2.46, 2.49, 2.58, 2.8, 2.81, 2.87, 2.93]}, "next_atom_beyond_those_A": 3.06, "Voronoi_volume_A3": 15.4, "Bader_charge_e": -0.3}, "top_over_the_lowest_form_eV": {"r²SCAN": 2.33}}, {"hop": 2, "between_forms": ["A", "D"], "atoms_that_move_A": [["Ru", 2.6], ["Br", 1.14]], "Br_at_the_top": {"height_A": 0.82, "neighbours_A": {"Ru": [2.4, 2.43, 2.54, 2.66, 2.75, 2.95, 2.96, 2.99, 3.01, 3.02]}, "next_atom_beyond_those_A": 3.14, "Voronoi_volume_A3": 15.7, "Bader_charge_e": -0.29}, "top_over_its_two_ends_eV": {"r²SCAN": [2.36, 0.89]}, "top_over_the_lowest_form_eV": {"r²SCAN": 2.36}}, {"hop": 3, "between_forms": ["B", "C"], "atoms_that_move_A": [["Ru", 2.59], ["Br", 2.08]], "Br_at_the_top": {"height_A": 0.05, "neighbours_A": {"Ru": [2.5, 2.54, 2.6, 2.65, 2.81, 2.86, 2.92, 2.97, 3.0, 3.03, 3.04]}, "next_atom_beyond_those_A": 3.42, "Voronoi_volume_A3": 16.4, "Bader_charge_e": -0.3}, "top_over_its_two_ends_eV": {"r²SCAN": [2.32, 1.46]}, "top_over_the_lowest_form_eV": {"r²SCAN": 2.9}}], "lowest_route_along_[1-100]": {"hops_in_a_repeat": 15, "repeat_A": {"[1-100]": 4.68, "[11-2-3]": 0.0}, "highest_hop": 3, "migration_barrier_eV": {"r²SCAN": 2.9, "PBEsol": 2.95, "RPBE": 2.67}}, "lowest_route_along_[11-2-3]": {"hops_in_a_repeat": 8, "repeat_A": {"[1-100]": 0.0, "[11-2-3]": 5.05}, "highest_hop": 2, "migration_barrier_eV": {"r²SCAN": 2.36, "PBEsol": 2.29, "RPBE": 2.14}}}, {"defect": "Br as an interstitial, or on a site beside an interstitial Ru atom", "searched": {"PET-MAD": {"starts": 119, "forms": 32, "paths": 898}, "r²SCAN": {"forms": 5, "paths": 11, "further_tops_looked_at": 38}}, "forms": [{"form": "A", "Br": {"height_A": 0.0, "neighbours_A": {"Ru": [2.26, 2.29, 2.29, 2.32, 2.39, 2.39, 2.63, 2.63]}, "next_atom_beyond_those_A": 3.17, "Voronoi_volume_A3": 11.4, "from_the_nearest_Ru_site_A": 1.78, "Bader_charge_e": -0.37}, "over_the_lowest_form_eV": {"r²SCAN": 0.0}}, {"form": "B", "Br": {"height_A": 0.01, "neighbours_A": {"Ru": [2.26, 2.29, 2.4, 2.41, 2.57, 2.58]}, "next_atom_beyond_those_A": 3.05, "Voronoi_volume_A3": 13.6, "from_the_nearest_Ru_site_A": 0.66, "Bader_charge_e": -0.31}, "Ru_atom_farthest_off_a_site": {"height_A": 0.0, "neighbours_A": {"Br": [2.26], "Ru": [2.27, 2.53, 2.53, 2.54, 2.54, 2.64, 2.64]}, "next_atom_beyond_those_A": 3.0, "Voronoi_volume_A3": 12.5, "from_the_nearest_Ru_site_A": 1.42}, "Br_to_that_A": 2.26, "host_atoms_well_off_their_sites": 2, "over_the_lowest_form_eV": {"r²SCAN": 0.29}}, {"form": "C", "Br": {"height_A": 0.0, "neighbours_A": {"Ru": [2.21, 2.28, 2.28, 2.37, 2.37]}, "next_atom_beyond_those_A": 3.01, "Voronoi_volume_A3": 13.5, "from_the_nearest_Ru_site_A": 0.97, "Bader_charge_e": -0.29}, "Ru_atom_farthest_off_a_site": {"height_A": 0.0, "neighbours_A": {"Br": [2.21], "Ru": [2.32, 2.32, 2.4, 2.58, 2.59, 2.64, 2.64, 2.89]}, "next_atom_beyond_those_A": 3.29, "Voronoi_volume_A3": 12.2, "from_the_nearest_Ru_site_A": 1.29}, "Br_to_that_A": 2.21, "host_atoms_well_off_their_sites": 1, "over_the_lowest_form_eV": {"r²SCAN": 0.95}}, {"form": "D", "Br": {"height_A": 1.39, "neighbours_A": {"Ru": [2.24, 2.27, 2.34, 2.36, 2.41]}, "next_atom_beyond_those_A": 2.86, "Voronoi_volume_A3": 13.0, "from_the_nearest_Ru_site_A": 0.88, "Bader_charge_e": -0.3}, "Ru_atom_farthest_off_a_site": {"height_A": 0.79, "neighbours_A": {"Br": [2.24], "Ru": [2.28, 2.45, 2.53, 2.56, 2.63, 2.63, 2.64, 2.8]}, "next_atom_beyond_those_A": 3.48, "Voronoi_volume_A3": 12.6, "from_the_nearest_Ru_site_A": 1.39}, "Br_to_that_A": 2.24, "host_atoms_well_off_their_sites": 2, "over_the_lowest_form_eV": {"r²SCAN": 1.2}}], "lowest_form_over_the_lowest_state_of_Br_here_eV": {"r²SCAN": 2.87, "PBEsol": 2.93, "RPBE": 2.75}, "main_hops": [{"hop": 1, "between_forms": ["C", "A"], "atoms_that_move_A": [["Br", 2.19], ["Ru", 1.26]], "Br_at_the_top": {"height_A": 0.26, "neighbours_A": {"Ru": [2.17, 2.18, 2.25, 2.28, 2.36]}, "next_atom_beyond_those_A": 2.76, "Voronoi_volume_A3": 11.9, "Bader_charge_e": -0.3}, "top_over_its_two_ends_eV": {"r²SCAN": [0.69, 1.65]}, "top_over_the_lowest_form_eV": {"r²SCAN": 1.65}}, {"hop": 2, "between_forms": ["B", "D"], "atoms_that_move_A": [["Br", 1.89], ["Ru", 1.53], ["Ru", 1.38], ["Ru", 0.84]], "Br_at_the_top": {"height_A": 1.06, "neighbours_A": {"Ru": [2.22, 2.23, 2.24, 2.44, 2.47]}, "next_atom_beyond_those_A": 2.75, "Voronoi_volume_A3": 12.6, "Bader_charge_e": -0.33}, "top_over_its_two_ends_eV": {"r²SCAN": [2.1, 1.19]}, "top_over_the_lowest_form_eV": {"r²SCAN": 2.38}}], "lowest_route_along_[1-100]": {"hops_in_a_repeat": 3, "repeat_A": {"[1-100]": 4.68, "[11-2-3]": 0.0}, "highest_hop": 2, "migration_barrier_eV": {"r²SCAN": 2.38, "PBEsol": 2.6, "RPBE": 2.22}}, "lowest_route_along_[11-2-3]": {"hops_in_a_repeat": 4, "repeat_A": {"[1-100]": 0.0, "[11-2-3]": 5.05}, "highest_hop": 1, "migration_barrier_eV": {"r²SCAN": 1.65, "PBEsol": 1.77, "RPBE": 1.52}}}], "result": {"in the perfect crystal": {"carried_in_r²SCAN_by": "Br in place of Ru, with one Ru vacancy", "activation_energy_eV": {"r²SCAN": 4.13, "PBEsol": 4.5, "RPBE": 3.91}}, "along [1-100]": {"carried_in_r²SCAN_by": "Br in place of Ru, with one Ru vacancy", "activation_energy_eV": {"r²SCAN": 3.78, "PBEsol": 4.17, "RPBE": 3.56}}, "along [11-2-3]": {"carried_in_r²SCAN_by": "Br in place of Ru, with one Ru vacancy", "activation_energy_eV": {"r²SCAN": 3.24, "PBEsol": 3.51, "RPBE": 3.03}}, "segregation_energy_eV_negative_if_bound": {"r²SCAN": -0.84, "PBEsol": -0.81, "RPBE": -0.76}, "easiest_top_over_the_lowest_state_in_the_perfect_crystal_eV": {"r²SCAN": 2.4, "PBEsol": 2.7, "RPBE": 2.26}, "easiest_direction_less_the_perfect_crystal_eV": {"r²SCAN": -0.89, "PBEsol": -0.99, "RPBE": -0.88}, "agreement": "The methods agree on the sign. In r²SCAN, PBEsol and RPBE the activation energy is lower along the boundary. They span 0.11 eV, or 11% of the largest.", "with_the_segregation_energy_counted": {"about": "That difference plus the segregation energy is the change in the activation energy of the flux of Br, while it's dilute and in equilibrium with the perfect crystal. A strongly bound one soon fills its sites, and then gains less.", "easiest_direction_less_the_perfect_crystal_eV": {"r²SCAN": -1.74, "PBEsol": -1.81, "RPBE": -1.64}, "agreement": "The methods agree on the sign. In r²SCAN, PBEsol and RPBE that flux has a lower activation energy along the boundary. They span 0.17 eV, or 9% of the largest."}, "log10_rates": {"about": "The common logarithm of (kT/h) exp(−E/kT), per second, with that activation energy as E. The prefactor is assumed, and entropies and correlation are left out, so it may be off by a few powers of ten.", "at_100_C": {"easiest direction": {"r²SCAN": -30.9, "PBEsol": -34.5, "RPBE": -28.0, "spread": 6.5}, "perfect crystal": {"r²SCAN": -42.9, "PBEsol": -47.9, "RPBE": -39.9, "spread": 8.0}}, "at_400_C": {"easiest direction": {"r²SCAN": -11.1, "PBEsol": -13.1, "RPBE": -9.5, "spread": 3.6}, "perfect crystal": {"r²SCAN": -17.8, "PBEsol": -20.5, "RPBE": -16.1, "spread": 4.4}}}}, "structures": {"of": "Br in place of Ru, with one Ru vacancy, at the boundary, relaxed in r²SCAN", "cell_A": [[9.3673, 5.0477, 0.0], [0.0, 10.0955, 0.0], [0.0, 0.0, 25.3809]], "boundary_at_z_A": 12.69, "symbols": "Ru Ru Ru Ru Ru Ru Ru Ru Ru Ru Ru Ru Ru Ru Ru Ru Ru Ru Ru Ru Ru Ru Ru Ru Ru Ru Ru Ru Ru Ru Ru Ru Ru Ru Ru Ru Ru Ru Ru Ru Ru Ru Ru Ru Ru Ru Ru Ru Ru Ru Ru Ru Ru Ru Ru Ru Ru Ru Ru Ru Ru Ru Ru Ru Ru Ru Ru Ru Ru Ru Ru Ru Ru Ru Ru Ru Ru Ru Ru Ru Ru Ru Ru Ru Ru Ru Ru Ru Ru Ru Ru Ru Ru Ru Ru Ru Ru Ru Ru Ru Ru Ru Ru Ru Ru Ru Ru Ru Ru Ru Ru Ru Ru Ru Ru Ru Ru Ru Ru Ru Ru Ru Ru Ru Ru Ru Ru Ru Ru Ru Ru Ru Ru Ru Ru Ru Ru Ru Ru Ru Ru Ru Ru Ru Ru Ru Ru Ru Ru Ru Ru Ru Ru Ru Ru Ru Ru Ru Ru Ru Ru Ru Ru Ru Ru Ru Ru Ru Ru Ru Ru Ru Ru Ru Br", "lowest_form_A": [[0.76, 2.33, 0.0], [1.58, 4.86, 0.0], [3.11, 3.06, 1.25], [3.92, 0.54, 1.25], [3.11, 3.06, 24.13], [3.92, 0.54, 24.13], [0.76, 7.38, 0.0], [1.58, 9.9, 0.0], [3.11, 8.11, 1.25], [3.92, 5.59, 1.25], [3.11, 8.11, 24.13], [3.92, 5.59, 24.13], [5.45, 7.38, 0.0], [6.26, 9.9, 0.0], [7.79, 8.11, 1.25], [8.6, 5.59, 1.25], [7.79, 8.11, 24.13], [8.6, 5.59, 24.13], [5.45, 12.43, 0.0], [6.26, 14.95, 0.0], [7.79, 13.16, 1.25], [8.6, 10.64, 1.25], [7.79, 13.16, 24.13], [8.6, 10.64, 24.13], [1.58, 1.25, 2.32], [0.76, 3.77, 2.33], [3.91, 1.97, 3.5], [3.12, 4.5, 3.51], [1.56, 2.69, 4.63], [0.78, 0.17, 4.63], [3.91, 3.43, 5.79], [3.12, 0.91, 5.78], [0.78, 1.62, 6.9], [1.56, 4.14, 6.91], [3.12, 2.35, 8.08], [3.9, 4.87, 8.08], [0.8, 3.08, 9.21], [1.57, 0.56, 9.18], [3.93, 1.27, 10.34], [3.11, 3.81, 10.34], [0.76, 4.51, 11.41], [4.01, 2.73, 12.69], [3.12, 0.17, 12.69], [0.76, 4.51, 13.97], [3.11, 3.81, 15.04], [3.93, 1.27, 15.04], [0.8, 3.08, 16.17], [1.57, 0.56, 16.2], [3.12, 2.35, 17.3], [3.9, 4.88, 17.3], [0.78, 1.62, 18.48], [1.56, 4.14, 18.47], [3.91, 3.43, 19.59], [3.12, 0.91, 19.6], [1.56, 2.69, 20.76], [0.78, 0.17, 20.75], [3.91, 1.97, 21.88], [3.12, 4.5, 21.87], [0.76, 3.77, 23.06], [1.58, 1.25, 23.06], [1.58, 6.3, 2.32], [0.76, 8.82, 2.33], [3.9, 7.02, 3.51], [3.12, 9.54, 3.51], [1.56, 7.74, 4.62], [0.78, 5.22, 4.62], [3.9, 8.48, 5.78], [3.12, 5.94, 5.79], [0.78, 6.67, 6.91], [1.56, 9.2, 6.93], [3.13, 7.4, 8.06], [3.9, 9.93, 8.06], [0.78, 8.12, 9.19], [1.57, 5.59, 9.19], [3.91, 6.32, 10.36], [3.1, 8.84, 10.36], [1.57, 7.03, 11.44], [0.79, 9.53, 11.46], [3.92, 7.76, 12.69], [3.12, 5.25, 12.69], [1.57, 7.03, 13.94], [0.8, 9.53, 13.92], [3.1, 8.84, 15.02], [3.91, 6.32, 15.02], [0.78, 8.12, 16.2], [1.57, 5.59, 16.19], [3.13, 7.4, 17.32], [3.9, 9.93, 17.32], [0.78, 6.67, 18.47], [1.56, 9.2, 18.45], [3.9, 8.48, 19.6], [3.12, 5.94, 19.59], [1.56, 7.74, 20.76], [0.78, 5.22, 20.76], [3.91, 7.02, 21.87], [3.12, 9.54, 21.87], [0.76, 8.82, 23.06], [1.58, 6.3, 23.06], [6.26, 6.3, 2.32], [5.45, 8.82, 2.33], [8.59, 7.02, 3.5], [7.8, 9.54, 3.51], [6.24, 7.74, 4.62], [5.46, 5.22, 4.62], [8.59, 8.48, 5.79], [7.8, 5.95, 5.78], [5.47, 6.66, 6.91], [6.25, 9.19, 6.91], [7.81, 7.4, 8.06], [8.59, 9.92, 8.06], [5.46, 8.12, 9.18], [6.28, 5.6, 9.2], [8.58, 6.3, 10.34], [7.8, 8.85, 10.35], [6.26, 7.04, 11.44], [5.44, 9.56, 11.44], [8.49, 7.75, 12.69], [7.78, 5.23, 12.69], [6.27, 7.05, 13.95], [5.44, 9.56, 13.94], [7.8, 8.85, 15.03], [8.58, 6.3, 15.04], [5.46, 8.12, 16.2], [6.28, 5.6, 16.19], [7.81, 7.4, 17.33], [8.59, 9.92, 17.32], [5.47, 6.66, 18.47], [6.25, 9.19, 18.47], [8.59, 8.48, 19.6], [7.8, 5.95, 19.6], [6.24, 7.74, 20.76], [5.46, 5.22, 20.76], [8.59, 7.02, 21.88], [7.8, 9.54, 21.87], [5.44, 8.82, 23.06], [6.26, 6.3, 23.06], [6.26, 11.34, 2.32], [5.45, 13.87, 2.33], [8.59, 12.07, 3.51], [7.8, 14.59, 3.5], [6.25, 12.79, 4.62], [5.47, 10.26, 4.62], [8.59, 13.53, 5.78], [7.8, 11.0, 5.79], [5.46, 11.71, 6.91], [6.25, 14.23, 6.9], [7.81, 12.44, 8.07], [8.59, 14.97, 8.06], [5.47, 13.18, 9.19], [6.23, 10.65, 9.2], [8.61, 11.36, 10.38], [7.8, 13.89, 10.36], [6.27, 12.09, 11.43], [5.47, 14.62, 11.44], [8.59, 12.8, 12.69], [7.76, 10.29, 12.69], [6.27, 12.09, 13.95], [5.47, 14.62, 13.94], [7.8, 13.88, 15.03], [8.61, 11.36, 15.01], [5.47, 13.18, 16.2], [6.23, 10.65, 16.18], [7.81, 12.44, 17.31], [8.59, 14.98, 17.32], [5.46, 11.72, 18.48], [6.25, 14.23, 18.48], [8.59, 13.53, 19.6], [7.8, 11.0, 19.6], [6.25, 12.79, 20.76], [5.46, 10.26, 20.76], [8.59, 12.07, 21.87], [7.8, 14.59, 21.88], [5.45, 13.87, 23.06], [6.26, 11.34, 23.06], [1.57, 2.2, 12.68]], "top_of_the_easiest_route_A": [[0.76, 2.33, 0.0], [1.58, 4.86, 0.0], [3.11, 3.06, 1.25], [3.92, 0.54, 1.25], [3.11, 3.06, 24.13], [3.92, 0.54, 24.13], [0.76, 7.38, 0.0], [1.58, 9.9, 0.0], [3.11, 8.11, 1.25], [3.92, 5.59, 1.25], [3.11, 8.11, 24.13], [3.92, 5.59, 24.13], [5.45, 7.38, 0.0], [6.26, 9.9, 0.0], [7.79, 8.11, 1.25], [8.6, 5.59, 1.25], [7.79, 8.11, 24.13], [8.6, 5.59, 24.13], [5.45, 12.43, 0.0], [6.26, 14.95, 0.0], [7.79, 13.16, 1.25], [8.6, 10.64, 1.25], [7.79, 13.16, 24.13], [8.6, 10.64, 24.13], [1.57, 1.25, 2.32], [0.76, 3.77, 2.33], [3.9, 1.97, 3.5], [3.11, 4.5, 3.51], [1.55, 2.68, 4.63], [0.77, 0.17, 4.63], [3.88, 3.43, 5.79], [3.1, 0.91, 5.78], [0.75, 1.62, 6.9], [1.54, 4.14, 6.91], [3.09, 2.35, 8.09], [3.87, 4.87, 8.07], [0.74, 3.1, 9.21], [1.54, 0.52, 9.13], [3.93, 1.25, 10.34], [3.09, 3.82, 10.35], [0.71, 4.54, 11.52], [3.98, 2.75, 12.78], [3.23, 0.1, 12.75], [1.28, 3.28, 13.69], [3.22, 3.84, 15.12], [3.93, 1.27, 15.05], [0.81, 3.1, 16.2], [1.6, 0.56, 16.2], [3.15, 2.35, 17.32], [3.94, 4.88, 17.36], [0.8, 1.63, 18.46], [1.59, 4.15, 18.48], [3.92, 3.43, 19.6], [3.14, 0.91, 19.6], [1.58, 2.69, 20.76], [0.8, 0.17, 20.75], [3.92, 1.97, 21.88], [3.13, 4.5, 21.88], [0.77, 3.78, 23.06], [1.58, 1.25, 23.06], [1.58, 6.3, 2.32], [0.76, 8.82, 2.33], [3.89, 7.02, 3.51], [3.11, 9.54, 3.51], [1.55, 7.74, 4.62], [0.77, 5.22, 4.62], [3.88, 8.47, 5.78], [3.1, 5.94, 5.79], [0.76, 6.66, 6.91], [1.54, 9.19, 6.93], [3.1, 7.4, 8.07], [3.88, 9.93, 8.07], [0.75, 8.1, 9.18], [1.53, 5.57, 9.23], [3.88, 6.3, 10.37], [3.08, 8.82, 10.36], [1.55, 7.02, 11.45], [0.73, 9.51, 11.44], [3.95, 7.71, 12.7], [3.08, 5.17, 12.7], [1.57, 7.0, 13.96], [0.82, 9.53, 13.94], [3.1, 8.82, 15.02], [3.94, 6.33, 15.03], [0.8, 8.12, 16.18], [1.57, 5.59, 16.15], [3.15, 7.39, 17.32], [3.93, 9.91, 17.32], [0.81, 6.67, 18.46], [1.58, 9.2, 18.44], [3.92, 8.48, 19.6], [3.14, 5.96, 19.6], [1.58, 7.74, 20.76], [0.79, 5.22, 20.76], [3.92, 7.02, 21.88], [3.13, 9.54, 21.87], [0.77, 8.82, 23.06], [1.58, 6.3, 23.06], [6.26, 6.3, 2.32], [5.44, 8.82, 2.33], [8.58, 7.02, 3.51], [7.79, 9.54, 3.5], [6.23, 7.74, 4.62], [5.45, 5.21, 4.62], [8.57, 8.48, 5.78], [7.78, 5.95, 5.78], [5.44, 6.66, 6.91], [6.22, 9.19, 6.9], [7.78, 7.4, 8.05], [8.57, 9.92, 8.06], [5.43, 8.12, 9.18], [6.25, 5.59, 9.2], [8.51, 6.31, 10.32], [7.76, 8.85, 10.34], [6.21, 7.01, 11.42], [5.43, 9.54, 11.44], [8.4, 7.79, 12.64], [7.77, 5.24, 12.68], [6.28, 7.04, 13.96], [5.47, 9.55, 13.95], [7.86, 8.86, 15.02], [8.66, 6.34, 14.98], [5.51, 8.13, 16.19], [6.31, 5.62, 16.19], [7.84, 7.41, 17.32], [8.62, 9.92, 17.31], [5.49, 6.67, 18.47], [6.27, 9.2, 18.47], [8.61, 8.49, 19.6], [7.83, 5.96, 19.6], [6.26, 7.74, 20.76], [5.48, 5.22, 20.76], [8.6, 7.02, 21.88], [7.81, 9.55, 21.87], [5.45, 8.82, 23.06], [6.27, 6.3, 23.06], [6.26, 11.34, 2.32], [5.44, 13.87, 2.33], [8.58, 12.07, 3.51], [7.79, 14.59, 3.5], [6.23, 12.78, 4.62], [5.45, 10.26, 4.62], [8.57, 13.52, 5.78], [7.78, 11.0, 5.78], [5.44, 11.71, 6.91], [6.22, 14.23, 6.9], [7.78, 12.43, 8.07], [8.56, 14.97, 8.06], [5.43, 13.17, 9.18], [6.2, 10.65, 9.19], [8.58, 11.36, 10.37], [7.77, 13.88, 10.37], [6.22, 12.07, 11.45], [5.42, 14.6, 11.46], [8.59, 12.8, 12.71], [7.73, 10.3, 12.68], [6.28, 12.1, 13.96], [5.49, 14.63, 13.95], [7.82, 13.89, 15.02], [8.65, 11.38, 15.0], [5.49, 13.18, 16.2], [6.25, 10.65, 16.18], [7.84, 12.44, 17.31], [8.61, 14.98, 17.31], [5.48, 11.72, 18.48], [6.27, 14.24, 18.48], [8.61, 13.52, 19.59], [7.83, 11.0, 19.59], [6.26, 12.79, 20.76], [5.48, 10.26, 20.76], [8.6, 12.07, 21.87], [7.82, 14.6, 21.87], [5.45, 13.87, 23.06], [6.27, 11.35, 23.06], [1.69, 1.72, 11.87]]}, "run_times": ["search for forms and paths on the learned potential PET-MAD, 31 runs (95 to 177 atoms): 2 to 3,745 s each on 8 vCPUs (AMD EPYC, Intel Xeon).", "search for forms and paths on the learned potential PET-MAD, 2 runs (175 to 177 atoms): 2,589 to 4,115 s each on 16 vCPUs (AMD EPYC, Intel Xeon).", "force constants on the learned potential PET-MAD, from which DFT's optimiser starts, 21 runs (175 to 177 atoms): 48 to 287 s each on 8 vCPUs (AMD EPYC, Intel Xeon).", "r²SCAN relaxations of forms, paths and saddles in the DFT code, 30 runs (175 to 177 atoms): 11 to 176 s each on one H100.", "r²SCAN single point, with a search for lower electronic states, in the DFT code, 14 runs (175 to 177 atoms): 61 to 79 s each on one H100.", "PBEsol stresses of the perfect crystal, for its lattice, in the DFT code (2 atoms): 13 s on 16 vCPUs (AMD EPYC).", "PBEsol single point, with a search for lower electronic states, in the DFT code, 8 runs (175 to 177 atoms): 26 to 29 s each on one H100.", "RPBE stresses of the perfect crystal, for its lattice, in the DFT code (2 atoms): 13 s on 16 vCPUs (AMD EPYC).", "RPBE single point, with a search for lower electronic states, in the DFT code, 9 runs (175 to 177 atoms): 27 to 32 s each on one H100.", "r²SCAN single point, with a search for lower electronic states, in the DFT code (176 atoms): 61 s on one H200.", "PBEsol single point, with a search for lower electronic states, in the DFT code (176 atoms): 31 s on one H200.", "r²SCAN relaxations of forms, paths and saddles in the DFT code, 6 runs (95 to 96 atoms): 349 to 1,233 s each on 8 vCPUs (AMD EPYC 9755).", "r²SCAN single point, with a search for lower electronic states, in the DFT code, 5 runs (95 to 96 atoms): 676 to 1,173 s each on 8 vCPUs (AMD EPYC, AMD EPYC 9755).", "PBEsol single point, with a search for lower electronic states, in the DFT code, 4 runs (95 to 96 atoms): 238 to 555 s each on 8 vCPUs (AMD EPYC, AMD EPYC 9755).", "RPBE single point, with a search for lower electronic states, in the DFT code, 4 runs (95 to 96 atoms): 251 to 584 s each on 8 vCPUs (AMD EPYC, AMD EPYC 9755)."]}